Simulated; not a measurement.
{"formula": "SrIrAlSi2", "space_group": "I-4m2", "property": "optical response and colour of a metal", "method": {"name": "r²SCAN", "program": "dft", "known_error": "In our tests on 21 metals, its reflectance near 633 nm missed the measured one by 4 percentage points in the median, but by 19 to 28 in copper, TiN and AuAl₂, and in an earlier test by 38 in VN."}, "notes": ["The spectrum is that of independent particles, without local fields or spin–orbit coupling. The free electrons' damping isn't calculated, but taken as 0.1 eV. The transitions between bands are smeared by 0.1 eV, and their lifetimes, which would smooth peaks and dips, are left out.", "A reflectance is a flat surface's at normal incidence, and the colour is that of its mirror reflection in daylight. They and ε are means over polarisations. The film is free-standing and has that mean ε, and the sunlight is AM1.5G. The sphere is far smaller than the wavelength, and a value for a range is a mean over photon energy. The dip is the lowest clear local minimum from 390 to 750 nm, and its place is only rough.", "The lowest plasmon is taken as the first energy at which ε₁ rises through zero with an ε₂ under 2, or under 5 if that zero is sharp. The strongest peak of energy loss can lie far higher. Over 8 eV ε₁ often grazes zero, so the plasmon can be many eV wide, and another zero could have counted. Its energy hasn't been tested against measurement."], "structure": {"cell": {"a": 4.083, "c": 10.788}, "sites": [["Sr", "2a", 0, 0, 0], ["Ir", "2c", 0, 0.5, 0.25], ["Al", "2d", 0, 0.5, 0.75], ["Si", "4e", 0, 0, 0.3813]], "relaxed_in": "r²SCAN", "starting_structure": "a calculated one from the Alexandria database"}, "values": {"unscreened_plasma_energy_of_free_electrons_eV": 3.89, "least_unscreened_plasma_energy_over_polarisations_eV": 2.72, "polarisation_of_plasmon_and_onset": "across c", "lowest_plasmon_eV": 16.15, "interband_onset_eV": null, "reflectance_percent": {"450 nm": 47, "550 nm": 48, "633 nm": 51, "650 nm": 50}, "permittivity_at_633_nm": {"ε1": 3.9, "ε2": 20}, "dip_in_reflectance": {"wavelength_nm": 740, "reflectance_percent": 45}, "interband_ε2": {"0.5 eV": 27, "0.75 eV": 20, "1 eV": 17, "1.25 eV": 27, "1.5 eV": 20, "2 eV": 19, "3 eV": 13, "5 eV": 8.4}, "colour_CIELAB": {"L*": 75, "a*": 3, "b*": 2, "C*": 3}, "sunlight_absorbed_by_an_opaque_piece_percent": 49, "daylight_through_a_10_nm_film_percent": 27, "width_of_hyperbolic_range_eV": 0.0, "absorption_of_a_small_sphere_in_water_um2_per_um3": {"400 to 700 nm": 15, "700 to 1350 nm": 5.9}, "mean_interband_ε2_from_800_to_2500_nm": 22}, "ground_state": {"method": "r²SCAN", "program": "dft", "energy_above_hull_meV_per_atom": 76, "magnetic_order": "none"}, "notes_on_the_results": {"notes": ["The free electrons' plasma energy is 3.89 eV (4.4 across c and 2.7 along c). The plasmon is given for light polarised across c, where the crystal conducts best. That polarisation's ε₁ first rises through zero at 0.98 eV, but with an ε₂ of 20 that is too damped to count as a plasmon. The lowest zero that is sharp, or has little loss, is the plasmon at 16.15 eV.", "Up to 8 eV, the mean ε₂ of the transitions between bands has local peaks of 26 at 0.5 eV, 28 at 1.3 eV and 20 at 1.9 eV. For light polarised across c, the ε₂ of the transitions between bands is already over 1 at 0.3 eV, the lowest energy that is looked at, so no onset is given. A clear window, in which it stays under 1 just above the plasmon, is looked for only where the plasmon lies under 5 eV.", "At 633 nm, depending on the polarisation, it reflects 52% across c and 49% along c, a contrast of 4 points by the unrounded values.", "Between 0.5 and 5 eV, a small sphere of it in water absorbs with its most prominent peak at 1.60 eV, where its cross-section for each volume is 9.6 μm² per μm³ and ε is 1.3 + 15i for the polarisation that absorbs most. By 5 eV that cross-section has risen further, to 51. The sphere's plasmon needs ε₁ near −3.5 and a small ε₂.", "From 2.92 eV to 3.86 eV, ε₁ is negative for one polarisation and positive for another, and that is the widest of several such stretches. But to count as hyperbolic it has to be larger in size than ε₂ in both, and no such range is 0.05 eV wide. Within that stretch it comes nearest at 3.04 eV, where ε is −1.9 + 14i across c and 1.9 + 11i along c."]}, "run_times": {"this_property": ["r²SCAN single point with independent-particle optics (5 atoms, 800 k-points, 400-point k-mesh for the optics, 57 bands, k·p interpolation between the k-points): 43 s on 4 vCPUs (Intel Xeon)."]}}